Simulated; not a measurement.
{"formula": "Be3Al2Si6O18", "space_group": "P6/mcc", "property": "the elastic constants, and the bulk, shear and Young's moduli", "method": {"name": "small strains, starting from the crystal as relaxed in PBE", "program": "our DFT code", "run_in": "PBE", "as_run": ["Our DFT code strained the relaxed crystal, in PBE."], "in_general": "The cell is strained slightly along each independent direction, its atoms are relaxed, and the elastic constants are read from the stresses, in the ground state's own method and magnetic order. The moduli are Hill's means for a dense polycrystal at 0 K. They say how a perfect crystal gives at first, and nothing of when it yields or breaks. Our DFT code, VASP or ABINIT gives the forces and stresses, and our own scripts fit the constants to them. Outside our DFT code they also relax the atoms, and they correct VASP's stress for its cutoff."}, "notes": ["Our DFT code strained the relaxed crystal, in PBE."], "values": {"bulk_modulus_in_GPa": 169, "shear_modulus_in_GPa": 72, "Young's_modulus_in_GPa": 190}, "structure": {"cell": {"a": 9.305, "c": 9.278}, "sites": [["Be", "6f", 0.5, 0, 0.25], ["Al", "4c", "1/3", "2/3", 0.25], ["Si", "12l", 0.115, 0.3873, 0], ["O", "12l", 0.0739, 0.7645, 0], ["O", "24m", 0.1447, 0.4984, 0.1457]], "relaxed_in": "PBE", "starting_structure": "a measured one from the Crystallography Open Database"}, "notes_on_the_results": {"notes": ["Elastic constants in GPa (atoms relaxed under strains of about 1%, x along a and y in the plane of a and b): C₁₁ = 285, C₁₂ = 121, C₁₃ = 112, C₃₃ = 264, C₄₄ = 60.1.", "A polycrystal, by Hill's mean: bulk modulus 169 GPa, shear modulus 72.2 GPa, Young's modulus 190 GPa, Poisson's ratio 0.31."]}, "run_times": {"this_calculation": ["Our DFT code, PBE relaxation in a fixed cell for the elastic constants, 5 runs (58 atoms, 4×4×4 k-mesh): from 31 s (3 steps) to 89 s (7 steps) on 16 vCPUs, summing to 4.7 min."]}}